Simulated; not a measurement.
{"formula": "ZrSnSe3S", "space_group": "Pmn2_1", "property": "electric field gradients and quadrupole couplings", "method": {"name": "r²SCAN+rVV10", "program": "dft", "known_error": "In our tests on 74 crystals, 83 quadrupole couplings of various elements lay typically 10% from the measured ones, and within 25% four times in five, though small ones can be far off."}, "notes": ["The gradients are for atoms at rest. Vzz is the tensor's principal value of largest size. A coupling is the size of eQVzz/h, for the isotope's tabulated quadrupole moment Q (Stone, IAEA, INDC(NDS)-0833, 2021). A site's number counts its element's sites in the structure's order.", "Spin–orbit coupling is left out, which can move the gradients at and beside Sn. In our tests it moved some heavy elements' by next to nothing, and Bi's in Bi₂Se₃ by over half."], "caution": "Some of these results are doubtful; see the notes after them.", "values": {"sites": {"Zr": {"Vzz_1e21_V_per_m2": -2.67, "asymmetry": 0.5, "isotope": "91Zr", "quadrupole_coupling_size_MHz": 11.3, "highest_NQR_line_MHz": 3.26}, "Sn": {"Vzz_1e21_V_per_m2": 3.05, "asymmetry": 0.28}, "Se1": {"Vzz_1e21_V_per_m2": 15.6, "asymmetry": 0.11}, "Se2": {"Vzz_1e21_V_per_m2": -20.9, "asymmetry": 0.36}, "Se3": {"Vzz_1e21_V_per_m2": 15.1, "asymmetry": 0.02}, "S": {"Vzz_1e21_V_per_m2": -8.55, "asymmetry": 0.63, "Vzz_axis": "towards a neighbouring Zr", "isotope": "33S", "quadrupole_coupling_size_MHz": 14.3, "highest_NQR_line_MHz": 7.64}}}, "structure": {"cell": {"a": 3.768, "b": 6.599, "c": 12.438}, "sites": [["Zr", "2a", 0, 0.0657, 0], ["Sn", "2a", 0, 0.4222, 0.4781], ["Se", "2a", 0, 0.0762, 0.3625], ["Se", "2a", 0, 0.3994, 0.8596], ["Se", "2a", 0, 0.7517, 0.617], ["S", "2a", 0, 0.7301, 0.1001]], "relaxed_in": "r²SCAN+rVV10", "starting_structure": "a calculated one from the Open Quantum Materials Database"}, "ground_state": {"method": "r²SCAN+rVV10", "program": "dft", "energy_above_hull_meV_per_atom": 96, "magnetic_order": "none"}, "notes_on_the_results": {"notes": ["By Löwdin's projections, S's p orbital along the axis of Vzz holds 1.66 electrons, and the two across it 1.47 each on average. These counts move charge from anions to cations, so they compare only between sites with like neighbours, and to about 0.03 electron. In our tests an imbalance of under 0.2 electron followed the gradient poorly.", "At Zr, Sn, Se1, Se2 and Se3, a coarser mesh of k-points may change the gradient by up to a quarter, or by 0.04 × 10²¹ V/m² where it is small.", "The remaining notes are on the crystal's structure and ground state.", "The ground state's bands, in r²SCAN+rVV10, touch or overlap only slightly, and that functional can close a real gap.", "Spin–orbit coupling takes the ground state's density of states at the Fermi level from 0.11 to 0.13 per eV per atom."]}, "run_times": {"this_property": ["r²SCAN+rVV10 single point with electric field gradients, 2 runs (12 atoms): 25 s (300 k-points) and 34 s (616 k-points) on 16 vCPUs (Intel Xeon).", "r²SCAN+rVV10 single point (12 atoms, 300 k-points): 41 s on 16 vCPUs (Intel Xeon).", "Together these used 27 vCPU-minutes."]}}